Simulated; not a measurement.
{"material": "amorphous SiO₂/largely crystalline HfO₂ with an oxide layer of 75% Te and 25% Zr", "family": "dipole layers between amorphous silica and largely crystalline hafnia", "design": {"dopant": "Te", "codopant": "Zr", "share": 25}, "added_cations_1e14_per_cm2": {"Te": 5.44, "Zr": 1.81}, "method": "Learned potentials made this structure. NEP89 quenched the two films, and PET-MAD relaxed them, and then, with every mass set to 25 u, melted the middle of the stack at 5000 K, held it at 3200 K for 4.5 ps, cooled it to 1400 K in 9 ps and then to 100 K, and relaxed it. r²SCAN at 500 eV (PAW, Γ point, dipole correction) then relaxed it for up to 12 steps, towards 0.12 eV/Å. Atoms tagged 0 stayed where the potentials put them, and those tagged 2 moved as one body. The undoped stacks' and crystalline oxides' values were calculated beforehand in the DFT code, with the same PAW files. A threshold shift is the vacuum step of a blank, which is the same stack with a layer of HfO₂, less this stack's.", "check_against_measurements": "This method missed its check: for six elements, differences between mean shifts were 0.32 V off, where 0.25 was allowed and predicting no change gives 0.44. That supports a large change's direction, and not its size. The other quantities are unchecked. No measured shift was compared for Te. No measured shift was compared for Zr.", "limits": "There is no silicon channel, gate metal or fixed charge, and the layer was put at the interface by hand. The potentials have no explicit long-range electrostatics. PET-MAD's energies favour large dipoles more than r²SCAN's do, so it probably exaggerates differences between layers. The slab's free faces can set its gap. The melt's height is fixed by an assumed volume for each oxide, which the added thickness mostly repeats.", "note": "This is one small glass. Its step scatters from glass to glass by 0.6 to 1.2 V, depending on the layer, so only the mean of many is a prediction. A state's shares are as the DFT code divides it among the atoms, and another division would give other shares.", "zero_of_the_shifts": "The blank only adds HfO₂ to HfO₂, which should shift nothing, yet its vacuum step lies 0.26 ± 0.05 V from that of the stack with no layer, for an unknown cause. So the zero of these shifts is unsure by about that much, and those from the blank were mostly more negative than the measured ones.", "threshold_shift_of_all_cells_V": {"mean": -0.697, "standard_error": 0.067, "cells": 126, "mean_from_the_stack_with_no_layer": -0.439}, "r2SCAN": {"vacuum_step_hafnia_less_silica_eV": -0.492, "slab_gap_eV": 3.324, "highest_filled_state_shares": {"O": 0.95, "Si": 0.0, "Hf": 0.04, "Zr": 0.0, "Te": 0.0}, "lowest_empty_state_shares": {"O": 0.45, "Si": 0.01, "Hf": 0.03, "Zr": 0.0, "Te": 0.5}, "threshold_shift_V": -1.332, "largest_force_left_eV_per_angstrom": 0.143, "dopants": {"Te": {"effective_coordination_number": 3.25, "oxygen_bond_angstrom": 1.907, "share_of_its_oxygens_on_Si": 0.47, "share_of_its_oxygens_on_Hf": 0.37}, "Zr": {"effective_coordination_number": 5.14, "oxygen_bond_angstrom": 2.068, "share_of_its_oxygens_on_Si": 0.09, "share_of_its_oxygens_on_Hf": 0.91}}, "Si_O_Si_bridges": 42, "oxygens_on_one_Si": 12, "O_O_bonds": 0}, "structure_from_the_learned_potentials": {"cell_angstrom": [10.5, 10.5, 30.0], "elements": "O Si O O O O O O Si Si O O O Si O O O Si O O Si O O O Si Si O Si Si Si Si O O O O O O Si Si O Si O Si O O O O O Si Si O O O Si O O O Si O O Si O Si O O Si Si O O O O O Hf O O O Hf O O O O O O O O O Hf O Hf O O O O O O O Hf O O O O O Hf O Hf O O O Hf O Hf Hf Hf O O O Hf O Hf Hf O O O Hf Hf O Hf O Hf O O Hf O O O Hf O Hf Hf Hf O Hf O O O O O O O Zr O O Te Te O O Zr Te O O O O O O Te O Te Te", "tags": "110000110001111101010001101100011000100010010101110001001001010101101000212111222211222212122122111221111212222212121111211221222122111112122111111111111111111111111111", "positions_angstrom": [[8.644, 6.333, 17.105], [0.737, 1.296, 9.456], [7.84, 9.416, 5.837], [8.157, 5.403, 7.626], [1.144, 0.239, 6.084], [3.814, 4.537, 5.824], [6.073, 8.635, 10.448], [6.419, 0.86, 10.004], [5.002, 1.686, 6.359], [2.759, 5.348, 6.787], [5.724, 2.92, 5.613], [2.962, 9.416, 12.17], [4.072, 10.112, 9.775], [3.818, 8.513, 13.213], [9.554, 6.704, 12.331], [4.621, 7.412, 12.343], [7.448, 3.324, 9.135], [0.941, 3.84, 11.345], [1.737, 1.59, 8.206], [4.846, 9.479, 14.062], [8.158, 5.497, 5.999], [0.932, 2.723, 5.886], [3.029, 6.828, 6.205], [0.412, 2.688, 10.261], [9.93, 6.42, 10.731], [9.995, 9.21, 8.889], [10.0, 7.972, 10.102], [4.003, 2.917, 11.505], [6.322, 9.556, 6.403], [4.019, 7.942, 6.821], [8.679, 4.283, 8.676], [5.212, 5.97, 10.2], [7.083, 6.583, 11.736], [1.177, 5.092, 6.686], [6.14, 9.698, 8.021], [0.122, 8.522, 5.841], [0.109, 3.49, 12.725], [4.744, 5.787, 8.683], [5.435, 4.437, 6.068], [9.903, 0.354, 8.939], [5.727, 7.202, 11.158], [5.652, 0.36, 5.742], [0.051, 3.935, 6.463], [6.037, 7.817, 15.735], [9.838, 3.474, 7.858], [6.926, 10.376, 15.49], [8.956, 8.503, 7.877], [1.574, 0.332, 10.474], [3.076, 0.025, 10.991], [6.129, 2.333, 9.297], [4.578, 7.365, 8.257], [5.369, 8.294, 5.989], [9.338, 4.465, 5.51], [9.362, 7.587, 16.437], [8.583, 6.984, 5.598], [2.973, 9.179, 6.73], [3.704, 1.334, 11.706], [1.333, 9.26, 6.687], [5.412, 1.902, 7.904], [2.814, 7.789, 14.294], [9.041, 8.372, 6.255], [9.286, 7.737, 19.239], [1.845, 1.586, 6.586], [5.379, 2.201, 15.397], [5.596, 4.886, 7.63], [6.296, 9.078, 14.739], [5.69, 9.936, 9.551], [3.397, 1.702, 6.176], [9.576, 4.267, 18.983], [3.217, 5.222, 8.369], [0.969, 8.95, 8.244], [6.674, 5.241, 5.369], [6.626, 7.743, 24.205], [1.8, 4.27, 18.909], [0.082, 6.004, 24.578], [1.554, 5.976, 20.807], [8.299, 5.88, 19.188], [2.162, 0.731, 19.111], [2.524, 9.501, 24.625], [5.329, 9.492, 24.574], [2.843, 4.245, 22.801], [0.123, 4.256, 22.615], [4.23, 9.667, 20.895], [1.567, 2.526, 20.738], [2.525, 5.995, 24.619], [8.098, 0.746, 22.814], [6.624, 0.744, 24.201], [7.77, 9.497, 24.631], [0.422, 4.236, 20.51], [0.129, 0.748, 22.618], [6.813, 6.01, 20.688], [0.074, 2.508, 24.569], [2.848, 0.746, 22.81], [1.654, 7.587, 18.862], [5.379, 7.738, 22.616], [8.101, 7.75, 22.82], [2.856, 9.279, 18.928], [4.614, 9.853, 17.853], [4.24, 2.464, 20.994], [5.372, 4.242, 22.608], [2.518, 2.5, 24.62], [0.418, 0.629, 16.425], [5.517, 0.753, 20.511], [9.478, 9.608, 20.963], [3.001, 2.632, 19.213], [0.131, 7.762, 22.625], [6.512, 7.164, 18.491], [8.095, 4.252, 22.808], [3.963, 5.995, 23.092], [7.766, 2.497, 24.62], [9.213, 6.0, 23.104], [1.375, 4.249, 24.198], [2.989, 5.964, 19.294], [5.378, 0.739, 22.613], [8.652, 2.505, 16.94], [5.328, 5.988, 24.57], [5.61, 7.691, 20.511], [0.9, 3.197, 15.377], [0.397, 7.669, 20.514], [8.853, 0.677, 16.379], [5.324, 2.496, 24.567], [4.312, 4.321, 19.062], [1.484, 9.396, 20.609], [1.381, 7.75, 24.208], [1.375, 0.749, 24.203], [4.275, 5.933, 20.992], [3.964, 9.496, 23.097], [7.77, 5.993, 24.629], [9.208, 2.501, 23.095], [7.055, 4.224, 18.868], [0.08, 9.508, 24.589], [3.959, 2.496, 23.09], [2.499, 9.32, 16.741], [7.317, 0.598, 18.058], [6.749, 9.48, 20.259], [8.463, 9.567, 19.188], [4.095, 7.721, 19.314], [6.621, 4.245, 24.196], [0.544, 0.737, 20.51], [9.217, 9.501, 23.109], [2.849, 7.748, 22.813], [5.706, 4.187, 20.473], [3.915, 6.34, 17.197], [9.505, 5.918, 20.953], [9.255, 1.531, 14.451], [4.99, 3.092, 10.21], [7.173, 8.551, 13.451], [9.043, 5.293, 9.92], [8.992, 9.094, 17.058], [5.473, 0.845, 17.117], [2.991, 2.164, 17.047], [0.543, 7.384, 16.404], [5.736, 6.313, 16.952], [6.16, 2.218, 13.703], [4.83, 3.372, 12.846], [4.935, 1.737, 18.792], [8.372, 2.594, 19.075], [1.881, 1.589, 15.687], [9.541, 2.498, 20.884], [6.872, 2.314, 20.548], [9.661, 0.724, 18.933], [0.763, 5.426, 10.926], [2.572, 3.669, 11.45], [9.148, 7.72, 14.815], [9.621, 3.373, 14.463], [7.457, 3.556, 13.841], [8.004, 6.782, 13.466], [1.442, 8.711, 15.377]]}, "structure_after_r2SCAN": {"cell_angstrom": [10.5, 10.5, 30.0], "elements": "O Si O O O O O O Si Si O O O Si O O O Si O O Si O O O Si Si O Si Si Si Si O O O O O O Si Si O Si O Si O O O O O Si Si O O O Si O O O Si O O Si O Si O O Si Si O O O O O Hf O O O Hf O O O O O O O O O Hf O Hf O O O O O O O Hf O O O O O Hf O Hf O O O Hf O Hf Hf Hf O O O Hf O Hf Hf O O O Hf Hf O Hf O Hf O O Hf O O O Hf O Hf Hf Hf O Hf O O O O O O O Zr O O Te Te O O Zr Te O O O O O O Te O Te Te", "tags": "110000110001111101010001101100011000100010010101110001001001010101101000212111222211222212122122111221111212222212121111211221222122111112122111111111111111111111111111", "positions_angstrom": [[9.17, 6.586, 16.681], [0.756, 1.283, 9.466], [7.84, 9.416, 5.837], [8.157, 5.403, 7.626], [1.144, 0.239, 6.084], [3.814, 4.537, 5.824], [6.17, 8.649, 10.389], [6.491, 0.872, 9.986], [5.002, 1.686, 6.359], [2.759, 5.348, 6.787], [5.724, 2.92, 5.613], [3.19, 9.425, 12.101], [4.138, 10.184, 9.737], [4.198, 8.601, 13.078], [9.821, 6.652, 12.2], [4.913, 7.393, 12.303], [7.448, 3.324, 9.135], [1.036, 3.941, 11.193], [1.737, 1.59, 8.206], [5.281, 9.641, 13.736], [8.158, 5.497, 5.999], [0.932, 2.723, 5.886], [3.029, 6.828, 6.205], [0.468, 2.691, 10.231], [10.044, 6.414, 10.594], [9.995, 9.21, 8.889], [10.016, 7.991, 10.059], [4.045, 2.978, 11.446], [6.322, 9.556, 6.403], [4.019, 7.942, 6.821], [8.679, 4.283, 8.676], [5.341, 5.964, 10.153], [7.345, 6.594, 11.581], [1.177, 5.092, 6.686], [6.14, 9.698, 8.021], [0.122, 8.522, 5.841], [0.249, 3.787, 12.583], [4.744, 5.787, 8.683], [5.435, 4.437, 6.068], [9.903, 0.354, 8.939], [5.955, 7.182, 11.071], [5.652, 0.36, 5.742], [0.051, 3.935, 6.463], [6.624, 7.986, 15.321], [9.838, 3.474, 7.858], [7.462, 10.557, 15.039], [8.956, 8.503, 7.877], [1.622, 0.313, 10.467], [3.149, 0.075, 10.96], [6.155, 2.325, 9.277], [4.578, 7.365, 8.257], [5.369, 8.294, 5.989], [9.338, 4.465, 5.51], [9.879, 7.844, 16.023], [8.583, 6.984, 5.598], [2.973, 9.179, 6.73], [3.712, 1.407, 11.686], [1.333, 9.26, 6.687], [5.412, 1.902, 7.904], [3.289, 7.936, 14.256], [9.041, 8.372, 6.255], [9.999, 8.051, 18.758], [1.845, 1.586, 6.586], [5.683, 2.23, 15.042], [5.596, 4.886, 7.63], [6.771, 9.271, 14.331], [5.746, 9.96, 9.548], [3.397, 1.702, 6.176], [10.323, 4.591, 18.532], [3.217, 5.222, 8.369], [0.969, 8.95, 8.244], [6.674, 5.241, 5.369], [7.448, 8.061, 23.756], [2.545, 4.59, 18.495], [0.904, 6.322, 24.13], [2.328, 6.304, 20.38], [9.017, 6.191, 18.78], [2.913, 1.02, 18.692], [3.346, 9.818, 24.177], [6.151, 9.81, 24.126], [3.665, 4.563, 22.353], [0.945, 4.574, 22.167], [5.071, 9.958, 20.501], [2.338, 2.835, 20.297], [3.347, 6.312, 24.171], [8.921, 1.064, 22.366], [7.447, 1.061, 23.753], [8.593, 9.814, 24.183], [1.19, 4.559, 20.064], [0.952, 1.065, 22.17], [7.59, 6.343, 20.267], [0.897, 2.825, 24.121], [3.67, 1.063, 22.362], [2.336, 7.846, 18.368], [6.202, 8.055, 22.168], [8.923, 8.068, 22.372], [3.508, 9.546, 18.39], [5.214, 9.974, 17.178], [5.043, 2.803, 20.534], [6.194, 4.56, 22.16], [3.341, 2.817, 24.172], [0.924, 0.943, 15.723], [6.268, 1.069, 20.099], [10.253, 9.924, 20.497], [3.728, 2.926, 18.767], [0.953, 8.079, 22.177], [7.119, 7.406, 18.064], [8.917, 4.569, 22.36], [4.785, 6.312, 22.643], [8.588, 2.814, 24.172], [10.035, 6.318, 22.656], [2.197, 4.566, 23.75], [3.73, 6.26, 18.848], [6.2, 1.057, 22.165], [9.358, 2.853, 16.38], [6.15, 6.306, 24.122], [6.328, 8.036, 20.059], [1.267, 3.576, 15.055], [1.142, 7.966, 20.05], [9.386, 0.91, 15.847], [6.146, 2.813, 24.119], [5.084, 4.601, 18.574], [2.244, 9.678, 20.132], [2.203, 8.068, 23.76], [2.198, 1.067, 23.755], [5.074, 6.213, 20.515], [4.786, 9.814, 22.649], [8.593, 6.311, 24.181], [10.03, 2.818, 22.647], [7.806, 4.532, 18.429], [0.903, 9.826, 24.141], [4.781, 2.814, 22.642], [2.838, 9.742, 16.38], [8.063, 0.928, 17.527], [7.496, 9.805, 19.714], [9.231, 9.902, 18.739], [4.743, 8.069, 18.954], [7.443, 4.562, 23.748], [1.317, 1.04, 20.059], [10.039, 9.818, 22.661], [3.671, 8.066, 22.365], [6.456, 4.521, 20.023], [4.546, 6.664, 16.818], [10.288, 6.241, 20.496], [9.44, 1.896, 14.026], [5.032, 3.104, 10.16], [7.606, 8.726, 13.034], [9.081, 5.274, 9.898], [9.604, 9.39, 16.595], [6.145, 0.994, 16.661], [3.329, 2.603, 16.658], [1.037, 7.615, 15.998], [6.353, 6.505, 16.569], [6.473, 2.565, 13.385], [4.873, 3.494, 12.757], [5.555, 1.852, 18.333], [9.149, 2.912, 18.64], [2.384, 2.047, 15.209], [10.314, 2.819, 20.427], [7.651, 2.589, 20.028], [10.419, 1.063, 18.472], [0.905, 5.476, 10.592], [2.66, 3.761, 11.301], [9.58, 7.977, 14.427], [9.9, 3.69, 14.437], [7.492, 4.026, 13.801], [8.31, 6.931, 13.294], [1.881, 8.986, 15.028]]}, "run_times": ["melt and quench of 2 cells with the learned potential PET-MAD, 64 runs (168 atoms): 2,189 to 7,628 s each on 4 vCPUs (AMD EPYC, Intel Xeon).", "r²SCAN relaxation, 128 runs (168 atoms): 124 to 956 s each on 16 vCPUs (AMD EPYC, Intel Xeon).", "HSE06 single point, 3 runs (168 atoms): 392 to 545 s each on 16 vCPUs (AMD EPYC)."]}